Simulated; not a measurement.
{"formula": "Ba2Pt5Si", "space_group": "I4mm", "property": "Bader charges", "method": {"name": "r²SCAN, with Bader's analysis of the density", "program": "our DFT code", "known_error": "In our tests on over 100 crystals, our DFT code's and VASP's mean charges of an element differed by 0.01 e in the median, and by about 0.3 e at most, in perchlorates, where our DFT code's match a calculation with all the electrons."}, "notes": ["Sites are numbered by element in the order of the structure's list, and are given only where an element's atoms differ by 0.05 e or more.", "A Bader charge is not an oxidation state: in a salt it's usually smaller, and in an alloy it also counts how the atoms share the space.", "Our own script averages the atoms' charges, and gives any maximum of the density on a bond between two like atoms of a non-metal or metalloid to those atoms.", "Electrons between the atoms, as in an electride, count as an atom's unless the density has a maximum there.", "The values leave out spin–orbit coupling."], "structure": {"cell": {"a": 5.848, "c": 10.649}, "sites": [["Ba", "4b", 0, 0.5, 0], ["Pt", "2a", 0, 0, 0.0639], ["Pt", "8c", 0.2361, 0.2361, 0.2525], ["Si", "2a", 0, 0, 0.8375]], "relaxed_in": "r²SCAN", "starting_structure": "a calculated one from the Alexandria database"}, "values": {"mean_charges_e": {"Ba": 1.33, "Pt": -0.84, "Si": 1.56}, "charges_of_unlike_sites_e": {"Pt1": -1.04, "Pt2": -0.79}, "mean_basin_volumes_Å3": {"Ba": 24.9, "Pt": 24.7, "Si": 9.0}}, "ground_state": {"method": "r²SCAN", "program": "our DFT code", "energy_above_hull_meV_per_atom": 99, "magnetic_order": "none"}, "run_times": {"this_property": ["Our DFT code, r²SCAN single point with Bader charges (8 atoms, 600 k-points): 64 s on 4 vCPUs (Intel Xeon)."]}}